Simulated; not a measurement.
{"formula": "MoRu3", "space_group": "P6_3/mmc", "property": "band gap", "method": {"name": "HSE06, without phonons or spin–orbit coupling", "program": "dft", "known_error": "In our tests HSE06 closed several narrow gaps, of up to 0.3 eV, and an optical one of 0.75 eV. A zero can also be false where the real crystal has a lower symmetry."}, "values": {"band_gap_eV": 0.0}, "structure": {"cell": {"a": 5.462, "c": 4.325}, "sites": [["Mo", "2c", "1/3", "2/3", 0.25], ["Ru", "6h", 0.8333, 0.6666, 0.25]], "relaxed_in": "r²SCAN", "starting_structure": "a calculated one from the Materials Project"}, "ground_state": {"method": "r²SCAN", "program": "dft", "energy_above_hull_meV_per_atom": 0, "band_gap_eV": 0.0, "magnetic_order": "none"}, "run_times": {"this_property": ["HSE06 single point with band energies (8 atoms, 175 k-points, bands at 8 k-points): 1.8 min on 16 vCPUs (AMD EPYC)."]}}